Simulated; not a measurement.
{"formula": "InGa2Sn2", "space_group": "P4/mbm", "property": "electric field gradients and quadrupole couplings", "method": {"name": "r²SCAN", "program": "dft", "known_error": "In our tests on 74 crystals, 83 quadrupole couplings of various elements lay typically 10% from the measured ones, and within 25% four times in five, though small ones can be far off."}, "notes": ["The gradients are for atoms at rest. Vzz is the tensor's principal value of largest size. A coupling is the size of eQVzz/h, for the isotope's tabulated quadrupole moment Q (Stone, IAEA, INDC(NDS)-0833, 2021).", "Spin–orbit coupling is left out, which can move the gradients at and beside In and Sn. In our tests it moved some heavy elements' by next to nothing, and Bi's in Bi₂Se₃ by over half.", "The remaining notes are on the crystal's structure and ground state.", "r²SCAN puts grey tin, the reference for Sn, about 0.1 eV per atom too far below white tin, the metal (against the real difference in Mehl et al., arXiv:2010.07168). So a metal's formation energy can be about 0.1 eV too high for each Sn atom, as our fit to measured intermetallics also finds, with a wide scatter. That changes its energy above the hull only where elemental Sn is a competing phase."], "caution": "Some of these results are doubtful; see the notes after them.", "values": {"sites": {"In": {"Vzz_1e21_V_per_m2": -3.34, "asymmetry": 0.0, "isotope": "115In", "quadrupole_coupling_size_MHz": 62.4, "highest_NQR_line_MHz": 10.4}, "Ga": {"Vzz_1e21_V_per_m2": -2.49, "asymmetry": 0.27, "Vzz_axis": "at right angles to c", "isotope": "69Ga", "quadrupole_coupling_size_MHz": 10.3, "highest_NQR_line_MHz": 5.21}, "Sn": {"Vzz_1e21_V_per_m2": 6.58, "asymmetry": 0.33}}}, "structure": {"cell": {"a": 8.521, "c": 3.309}, "sites": [["In", "2a", 0, 0, 0], ["Ga", "4h", 0.1395, 0.6395, 0.5], ["Sn", "4g", 0.3449, 0.8449, 0]], "relaxed_in": "r²SCAN", "starting_structure": "a calculated one from the Alexandria database"}, "ground_state": {"method": "r²SCAN", "program": "dft", "energy_above_hull_meV_per_atom": 169, "magnetic_order": "none"}, "notes_on_the_results": {"notes": ["By Löwdin's projections, Ga's p orbital along the axis of Vzz holds 0.62 electrons, and the two across it 0.57 each on average. These counts move charge from anions to cations, so they compare only between sites with like neighbours, and to about 0.03 electron. In our tests an imbalance of under 0.2 electron followed the gradient poorly.", "At In and Sn, a coarser mesh of k-points may change the gradient by up to a quarter, or by 0.04 × 10²¹ V/m² where it is small."]}, "run_times": {"this_property": ["r²SCAN single point with electric field gradients, 2 runs (10 atoms): 10 s (1,664 k-points) and 13 s (792 k-points) on 16 vCPUs (AMD EPYC).", "r²SCAN single point (10 atoms, 400 k-points): 29 s on 4 vCPUs (Intel Xeon).", "Together these used 8.1 vCPU-minutes."]}}